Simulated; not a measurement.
{"fragment": "NH2", "formula": "H2N", "covered_by": "CO*, 10 in the cell, or 9.8 a nm²", "face": "Ru(0001)", "about": "Part of a network of reactions for the thermal atomic layer deposition of Ru on itself. The slab was cut from the crystal at rev-vdW-DF2's lattice (a = 2.711, c = 4.276 Å), and is 6.4 Å thick, with its lowest 50% of atoms held. In rev-vdW-DF2's tests of this slab with Cl, CO and an adatom, a finer k-mesh than the energies' moved an energy of adsorption by up to 0.01 eV (0.5%), a wider cell (where the site was the same) by 0.01 eV (0.6%), and more held layers by 0.07 eV (3.3%), where the percentages are of those energies' mean size.", "method": "Plane-wave PAW DFT in our DFT code. rev-vdW-DF2 made the structures and vibrations, from starts that learned potentials proposed, and r²SCAN+rVV10, optB88-vdW and RPBE are single points on those structures. optB88-vdW is close kin to rev-vdW-DF2, so their agreement shows little. RPBE has no dispersion, so it binds large fragments too weakly, to the slab and to each other. A star marks what is adsorbed. Energies are electronic, with no zero-point energy unless they say so. PET-MAD ran with D3 dispersion. The slab is Ru64, with its lowest 32 atoms held, in a cell of 1.02 nm² by 22.5 Å, with a dipole correction. Its k-mesh is 2×2 shifted for structures and 3×3 shifted for energies, which are extrapolated from a Gaussian smearing of 0.2 eV. Each energy had a search for lower electronic states. rev-vdW-DF2's also tested for a magnet, and the other methods have spin only where it found one. In a bond or a structure the slab's atoms are marked (s) and the layer's (l), and z is from the slab's highest atom under the layer alone. Atoms count as bonded within 1.22 times the sum of their covalent radii plus 0.1 Å, and hollows of different stacking aren't told apart. Wavenumbers are with the slab held still, so by the reduced mass the stretch of a bond to one of its atoms is too low, by up to about half where that atom is much the lighter. The layer is held still too, so the stretch of a heavy atom's bond to one of its light atoms can be several times too low. The layer's copies are spectators, and whatever the equation names is added to them. Every structure has that same count, which stay whole on the slab but are arranged anew, and its energy is taken against the layer alone, as its own search arranged it, which needn't be the lowest way. What is added can squeeze the spectators into the rest of a small cell, which can cost more than on a wide face at this coverage. Only a metal atom that is added, bare or in a complex, may bond to spectators, and not if one of its ligands is their like. Any other bond to one counts as another species, and so as another step. Whether such a layer would form, or last at a process's temperature, isn't tested here.", "the_layer_alone_in_rev-vdW-DF2": {"copies_by_their_bonds": {"C to 3 Ru": 7, "C to 1 Ru": 3}}, "known_errors": ["Against 9 binding energies of H, O and small molecules on Ru, Rh and Ir, derived from measurements, the mean absolute error was 0.33 eV (29% of the mean size) in rev-vdW-DF2, 0.49 (43%) in r²SCAN+rVV10, 0.33 (29%) in optB88-vdW and 0.29 (25%) in RPBE. In rev-vdW-DF2, all of them were too strong. RPBE's error is mostly that of NH₃ and two alkanes, which it binds too weakly or not at all. In rev-vdW-DF2, 7 differences between them of over 0.2 eV (0.61 on average) were 25% off, and 100% had the right sign. So rev-vdW-DF2 missed our pass mark (0.2 eV and 25%, with differences under 50% off and 85% right in sign). Trends between faces are barely tested. No measured case had a halogen, a precursor or a large ligand, or was on Mo or a compound.", "That check is of clean faces. Among spectators only two values were checked, water's binding among O on Ru and CO's barrier to burning among O on Rh (with 0.44 of a layer, against the measured 0.5), and the mean absolute error was 0.18 eV (20% of the mean size) in rev-vdW-DF2, 0.33 (37%) in r²SCAN+rVV10, 0.18 (21%) in optB88-vdW and 0.27 (30%) in RPBE. These are too few for a pass.", "A lower arrangement may exist. A fragment that is no step's reactant has seldom had such a start.", "Of 161 random states and tops on covered faces, a search twice as long from another seed found one lower by over 0.1 eV for 29 (18%), by 1.12 eV at most, and only a higher one for 25. It found one for 1 of the 2 that had none.", "In 14 random cases with no spin in the narrower cells, VASP's r²SCAN+rVV10 gave the saddles' heights over their two ends within 0.008 eV of this program's on average (1.0% of their mean size), and 0.04 eV at worst."], "search": "The learned potential PET-MAD relaxed 72 starts, and then 32 changes to the lowest. Some were set aside, as it bonded to a spectator (10 starts). Another learned potential relaxed the lowest again. DFT relaxed 5 of the proposed structures.", "reaction": "NH3(g) → NH2* + 0.5 H2(g)", "its_energy_eV": {"covered": {"rev-vdW-DF2": -0.73, "r²SCAN+rVV10": -0.8, "optB88-vdW": -0.72, "RPBE": 0.08, "range": "0.88 eV, 151% of their mean size (0.08 eV without RPBE)", "signs": "differ, but only by RPBE's"}, "clean": {"rev-vdW-DF2": -0.75, "r²SCAN+rVV10": -0.81, "optB88-vdW": -0.73, "RPBE": -0.18}}, "rise_from_the_clean_face_eV": {"rev-vdW-DF2": 0.01, "r²SCAN+rVV10": 0.01, "optB88-vdW": 0.02, "RPBE": 0.27, "range": "0.26 eV, of values near zero (0.01 eV without RPBE)", "signs": "too near zero to tell"}, "in_rev-vdW-DF2": {"bonded": "N to 2 Ru", "bonded_on_the_clean_face": "N to 2 Ru", "bonds_to_the_slab_Å": {"N1–Ru(s)": [2.08, 2.09]}, "own_bonds_Å": {"N1–H2": 1.03, "N1–H3": 1.03}, "bader_charge_e": -0.22, "bader_charges_e": {"N1": -1.0, "H2": 0.39, "H3": 0.39}, "work_function_eV": {"the_layer_alone": 6.91, "with_it": 6.66}, "wavenumbers_cm-1": "167 364 516 649 675 818 1533 3299 3369", "to_the_nearest_spectators_Å": ["H2–O(l) 2.90", "N1–C(l) 2.90", "N1–C(l) 2.92"], "structure_Å": "N1 0.00 0.00 1.64; H2 0.72 0.41 2.24; H3 -0.70 -0.40 2.28; Ru(s) 0.57 -1.16 0.00; Ru(s) -0.72 1.08 0.00; O(l) 3.21 1.86 2.56; C(l) -2.17 1.91 1.43; C(l) 0.59 -2.85 1.43"}, "run_times": ["a search for a fragment's layers with the learned potential PET-MAD (104 atoms): 2,716 s on 16 vCPUs (AMD EPYC).", "anneals by molecular dynamics, and relaxations with a learned potential, and not DFT (84 atoms): 67 s on one shared H100.", "relaxations with a learned potential, and not DFT, 2 runs (84 to 87 atoms): 2 to 3 s each on one shared H100.", "rev-vdW-DF2 relaxation of a slab in our DFT code, 9 runs (84 to 87 atoms): 60 to 226 s each on 16 vCPUs (AMD EPYC, Intel Xeon).", "rev-vdW-DF2 single point on a slab in our DFT code, with a search for lower electronic states, 3 runs (84 to 87 atoms): 22 to 604 s each on 16 vCPUs (AMD EPYC, Intel Xeon).", "a search for a fragment's poses with the learned potential PET-MAD (67 atoms): 60 s on 16 vCPUs (AMD EPYC).", "a search for a fragment's poses among spectators with the learned potential PET-MAD (87 atoms): 304 s on 16 vCPUs (AMD EPYC).", "r²SCAN+rVV10 single point on a slab in our DFT code, with a search for lower electronic states, 2 runs (84 to 87 atoms): 137 to 418 s each on 16 vCPUs (AMD EPYC, Intel Xeon).", "optB88-vdW single point on a slab in our DFT code, with a search for lower electronic states, 2 runs (84 to 87 atoms): 42 to 110 s each on 16 vCPUs (AMD EPYC, Intel Xeon).", "RPBE single point on a slab in our DFT code, with a search for lower electronic states, 2 runs (84 to 87 atoms): 32 to 66 s each on 16 vCPUs (AMD EPYC, Intel Xeon).", "rev-vdW-DF2 force constants of an adsorbate by finite differences in our DFT code (87 atoms): 242 s on 16 vCPUs (AMD EPYC)."]}